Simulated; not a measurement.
{"formula": "SrCaMg4", "space_group": "F-43m", "property": "relaxed structure and formation energy", "method": {"name": "r²SCAN", "program": "dft", "known_error": "On alloys and other crystals with few anions or none in our tests, it missed measured formation enthalpies by 0.05 eV per atom and volumes by 1.5% on average. Its competing phases and elements may have used any of our builds. Put on one zero, their energies agreed within 0.13 meV per atom in nine of ten, but about one magnetic run in fifty ended in another state."}, "notes": ["A learned potential took the relaxation's first steps, and DFT finished it. No distortion of lower symmetry was looked for, except any that an order of spins or orbitals brings, so the crystal may be unstable against one.", "The hull is built from a list of measured and predicted phases of these elements, in the same method. Most of those were relaxed by a learned potential and then loosely by DFT, which in a few left the potential's cell as it was.", "The states at the Fermi level are averaged over about 0.1 eV.", "The formation energy is relative to fcc Sr (ferromagnetic in r²SCAN, unlike the real metal; the moments lower that metal by about 8 meV per Sr atom), fcc Ca and hcp Mg.", "Our list of phases has no other structure of this formula, so none was compared."], "values": {"formation_energy_eV_per_atom": -0.114, "energy_above_hull_meV_per_atom": 7, "cohesive_energy_eV_per_atom": 1.9, "band_gap_eV": 0.0, "states_at_fermi_level_per_eV_per_atom": 0.71, "unenhanced_sommerfeld_coefficient_mJ_per_K2_per_mol_of_atoms": 1.67, "density_g_per_cm3": 2.08, "volume_Å3_per_atom": 29.87, "magnetic_order": "none", "dimensions_of_bonding": 3, "is_polar": false, "nearest_neighbours_Å": {"Mg–Mg": 3.16, "Ca–Mg": 3.71, "Sr–Mg": 3.71}, "neighbours": {"Sr": "12 Mg at 3.71 Å and 4 Ca at 3.88 Å", "Ca": "12 Mg at 3.71 Å and 4 Sr at 3.88 Å", "Mg": "6 Mg (3 at 3.16 and 3 at 3.17 Å), 3 Ca at 3.71 Å and 3 Sr at 3.71 Å [icosahedron]"}, "lowest_mixture_of_other_formulas": [{"formula": "CaMg2", "space_group": "P6_3/mmc", "share_of_atoms": 0.5, "formation_energy_eV_per_atom": -0.131, "structure_is_from": "the Materials Project"}, {"formula": "SrMg2", "space_group": "P6_3/mmc", "share_of_atoms": 0.5, "formation_energy_eV_per_atom": -0.111, "structure_is_from": "the Materials Project"}], "energy_above_that_mixture_meV_per_atom": 7}, "structure": {"cell": {"a": 8.95}, "sites": [["Sr", "4a", 0, 0, 0], ["Ca", "4c", 0.25, 0.25, 0.25], ["Mg", "16e", 0.6247, 0.6247, 0.6247]], "relaxed_in": "r²SCAN", "before_relaxation": {"source": "a calculated one from the Alexandria database", "space_group": "F-43m", "cell": {"a": 8.946}, "sites": [["Sr", "4a", 0, 0, 0], ["Ca", "4c", 0.25, 0.25, 0.25], ["Mg", "16e", 0.6247, 0.6247, 0.6247]]}}, "notes_on_the_results": {"notes": ["The relaxed crystal is itself among the listed phases, one from Alexandria.", "No moments survive from a start with parallel spins. The first, coarse run had moments, which died in the relaxation."]}, "run_times": {"relaxation_and_ground_state": ["The learned potential PET-MAD, first guess at the structure, which DFT may not use (6 atoms): 12 s on 4 vCPUs (AMD EPYC).", "r²SCAN single point, 4 runs (6 atoms): from 6 s (6×6×6 k-mesh, light settings) to 10 s (4×4×4 k-mesh, spin-polarised) on 4 vCPUs (AMD EPYC), summing to 33 s.", "r²SCAN relaxation, 2 runs (6 atoms, 6×6×6 k-mesh, spin-polarised, 4 steps): 18 to 21 s each on 4 vCPUs (AMD EPYC).", "r²SCAN single point with band energies (6 atoms, 7×7×7 k-mesh, bands at 68 k-points): 15 s on 4 vCPUs (AMD EPYC).", "Together these used 6.6 vCPU-minutes."]}}